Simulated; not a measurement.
{"formula": "La2C3", "space_group": "I-43d", "property": "surface energy and work function", "of": {"face": "(1 1 0)", "terminations": ["half a plane of C, with C at 0.31 Å beneath it as cut", "half a plane of C, with C at 0.32 Å beneath it as cut"]}, "method": {"name": "r²SCAN on a slab", "program": "dft", "known_error": "In our r²SCAN tests, work functions were 0.2 eV too low on average and up to 0.7 (37 faces of 16 crystals), and five elements' mean surface energies within 21% of measurement; compounds' are untested."}, "notes": ["The surface stress is rough: in our test on one face of a metal, it went from 0.8 to 1.9 N/m with the mesh and the thickness.", "The cut leaves half of one plane on each side, and a face that ends in a whole plane can have very different values.", "The cut breaks 29.0 La–C (2.71 to 3.01 Å) and 10.9 La–La (3.62 to 3.83 Å) bonds per nm², for the two new faces together.", "The slab's two sides differ, so its energy and stress are their means, and any pair of numbers is in the order of the terminations.", "The slab is bare and stoichiometric. A learned potential (PET-OMat) chose its cut and starting positions, from which r²SCAN relaxed it, with its middle held. A reconstruction may have been missed, and no other thickness was tried."], "caution": "Some of these results are doubtful; see the notes after them.", "values": {"mean_surface_energy_J_per_m2": 0.82, "work_function_eV": [2.89, 2.91], "mean_tensile_surface_stress_averaged_over_directions_N_per_m": -0.4, "outer_atoms_move_out_from_slab_middle_A": [{"C": -0.23}, {"C": -0.24}]}, "structure": {"cell": {"a": 8.835}, "sites": [["La", "16c", 0.0521, 0.0521, 0.0521], ["C", "24d", 0.3004, 0, 0.25]], "relaxed_in": "r²SCAN", "starting_structure": "a measured one from the Crystallography Open Database", "slab": {"atoms": 80, "thickness_A": 12.5, "surface_cell": {"a": 7.65, "b": 14.65, "gamma": 100.0}}}, "ground_state": {"method": "r²SCAN", "program": "dft", "energy_above_hull_meV_per_atom": 14, "magnetic_order": "none"}, "notes_on_the_results": {"notes": ["Relaxing moves C atoms by up to 1.0 Å, so the values are of a face that has rearranged, and may no longer end as it was cut.", "Another cut of this face gives 0.82 J/m², as the mean of its two sides."]}, "run_times": {"this_property": ["The learned potential PET-OMat, first guess at the structure, which DFT may not use (20 atoms): 8 s on 4 vCPUs (AMD EPYC).", "The learned potential PET-OMat, screening and relaxations of candidate slabs, 4 runs: from 2.9 min (at most 112 atoms, 1 face) to 8.1 min (at most 112 atoms, 7 faces) on 16 vCPUs (AMD EPYC), summing to 20 min.", "r²SCAN relaxation in a fixed cell, 6 runs (cell with vacuum): from 2.3 min (40 atoms, 25 k-points, 9 steps) to 6.3 min (60 atoms, 15 k-points, 15 steps) on 16 vCPUs (AMD EPYC), summing to 28 min.", "r²SCAN single point, 10 runs: from 70 s (20 atoms, 704 k-points) to 4.5 min (80 atoms, 32 k-points, cell with vacuum) on 16 vCPUs (AMD EPYC), summing to 26 min.", "Together these used 20 vCPU-hours.", "These runs were for 6 cuts of its faces together."]}}